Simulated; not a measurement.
{"formula": "ZrPdAs", "space_group": "P-62m", "property": "electric field gradients and quadrupole couplings", "method": {"name": "r²SCAN", "program": "dft", "known_error": "In our tests on 74 crystals, none a known magnet or with a U, 83 quadrupole couplings lay typically 10% from the measured ones, but small ones can be far off, and in four salts with nearly degenerate d orbitals Fe's Mössbauer splittings were mostly 1.6 to 3 times too large."}, "notes": ["The gradients are for atoms at rest. Vzz is the tensor's principal value of largest size. A coupling is the size of eQVzz/h, for the isotope's tabulated quadrupole moment Q (Stone, IAEA, INDC(NDS)-0833, 2021). A site's number counts its element's sites in the structure's order.", "The gradients are those of the magnetic state, whose order, uneven filling of the orbitals or slight distortion can give a site a gradient or an asymmetry that the structure's symmetry forbids. Where it makes a site's atoms differ, the largest is given. An NQR line leaves out the hyperfine field of that order, which would split it."], "caution": "Some of these results are doubtful; see the notes after them.", "values": {"sites": {"Zr": {"Vzz_1e21_V_per_m2": -3.45, "asymmetry": 0.11, "isotope": "91Zr", "quadrupole_coupling_size_MHz": 14.7, "highest_NQR_line_MHz": 4.39}, "Pd": {"Vzz_1e21_V_per_m2": null}, "As1": {"Vzz_1e21_V_per_m2": 9.74, "asymmetry": 0.0, "Vzz_axis": "along c", "isotope": "75As", "quadrupole_coupling_size_MHz": 73.2, "highest_NQR_line_MHz": 36.6}, "As2": {"Vzz_1e21_V_per_m2": -6.44, "asymmetry": 0.0, "Vzz_axis": "along c", "isotope": "75As", "quadrupole_coupling_size_MHz": 48.4, "highest_NQR_line_MHz": 24.2}}}, "structure": {"cell": {"a": 6.73, "c": 3.965}, "sites": [["Zr", "3f", 0.405, 0, 0], ["Pd", "3g", 0.738, 0, 0.5], ["As", "1a", 0, 0, 0], ["As", "2d", "1/3", "2/3", 0.5]], "relaxed_in": "r²SCAN", "starting_structure": "a calculated one from the Materials Cloud three-dimensional crystals database, as copied in the data set Massive Atomic Diversity"}, "ground_state": {"method": "r²SCAN", "program": "dft", "energy_above_hull_meV_per_atom": 56, "magnetic_order": "ferromagnetic", "kind_of_order_is_decided_in_this_method": false}, "notes_on_the_results": {"notes": ["In 10²¹ V/m², Vzz comes out as −1.36 (asymmetry 0.65) at Pd. That isn't given as a value, since it's what is left of large parts that cancel, on which our codes have disagreed.", "By Löwdin's projections, As1's p orbital along the axis of Vzz holds 1.24 electrons, and the two across it 1.29 each on average; As2's p orbital along the axis of Vzz holds 1.31 electrons, and the two across it 1.27 each on average. These counts move charge from anions to cations, so they compare only between sites with like neighbours, and to about 0.03 electron. In our tests an imbalance of under 0.2 electron followed the gradient poorly.", "At Zr, a coarser mesh of k-points may change the gradient by up to a quarter, or by 0.04 × 10²¹ V/m² where it is small.", "The remaining notes are on the crystal's structure and ground state.", "Another structure of this formula, one built by analogy with a form of ZrNiAs, in space group Pnma, lies 22 meV per atom below the crystal.", "Another structure of this formula, a measured one (COD 1526314) in space group Pmmn, lies 19 meV per atom below the crystal.", "The magnetic order is undecided, since the lowest states are too close to rank with confidence. DFT often gives a metal weak moments that the real one lacks, so this one's may not be real."]}, "run_times": {"this_property": ["r²SCAN single point with electric field gradients, 2 runs (9 atoms, spin-polarised): 45 s (1,600 k-points) and 75 s (3,024 k-points) on 16 vCPUs (AMD EPYC).", "r²SCAN single point (9 atoms, 832 k-points, spin-polarised): 72 s on 4 vCPUs (AMD EPYC).", "Together these used 37 vCPU-minutes."]}}